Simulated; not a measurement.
{"formula": "Ba3Au4Zn2", "space_group": "C2/m", "property": "orbital make-up of the electronic states", "method": {"name": "r²SCAN, with Löwdin's projections of the states", "program": "our DFT code", "known_error": "In our tests on 61 crystals, our DFT code and VASP agreed within 0.05 eV on a centre and 1 point on a share nine times in ten, but another choice of orbitals often changes a share by 10 to 60% of itself, and typically moves a centre by 0.1 eV, or by 0.3 for an early metal's d and 0.7 for a metal's p."}, "notes": ["Our DFT code projects the states on free atoms' orbitals, made orthogonal by Löwdin's method, and our own script averages over energy, so counts and shares are approximate.", "A shell's centre is the mean energy of the middle 80% of its filled states, over all its element's atoms, and its marks are the means around their 10% and 90% points. Its count includes its share of the bonds, so a formally empty shell has one too.", "In our tests against measurement (in arXiv:1505.05245 and arXiv:2007.11150), r²SCAN put the d states of Zn and Cd 1.6 to 3.2 eV too high.", "Energies are from the Fermi level, and states are counted down to −12 eV, or −17 for Ba 5p and Zn 3d. A shell may have gaps between its marks, so its centre is a mean and needn't be a level. Weight in a distant band can pull a mark far out, and the centre too.", "Densities of states are of both spins, and are converged to about 5%, except beside narrow peaks and in dips. Those at the Fermi level are averaged over about 0.1 eV, so beside a steep edge they take in its tail.", "The empty d shell of Ba is projected on for the shares, and not for the counts.", "The d shell of Ba is wide enough to take in part of the neighbours' states, so its weight at the Fermi level can be too high.", "These states are calculated without spin–orbit coupling, which would split Au 5d and Ba 5p."], "caution": "Some of these results are doubtful; see the notes after them.", "structure": {"cell": {"a": 12.097, "b": 4.646, "c": 9.305, "beta": 105.1}, "sites": [["Ba", "2a", 0, 0, 0], ["Ba", "4i", 0.3375, 0, 0.3277], ["Au", "4i", 0.0641, 0, 0.3854], ["Au", "4i", 0.2866, 0, 0.9322], ["Zn", "4i", 0.385, 0, 0.7135]], "relaxed_in": "r²SCAN", "starting_structure": "a calculated one from the Alexandria database"}, "values": {"filled_shells": {"Ba 5p": {"electrons_per_atom": 6.0, "centre_eV": -14.04, "lower_mark_eV": -14.2, "upper_mark_eV": -13.9}, "Au 5d": {"electrons_per_atom": 9.8, "centre_eV": -4.63, "lower_mark_eV": -5.5, "upper_mark_eV": -3.8}, "Zn 3d": {"electrons_per_atom": 10.0, "centre_eV": -7.64, "lower_mark_eV": -7.7, "upper_mark_eV": -7.3}}, "states_at_the_fermi_level_per_eV_per_atom": 0.68, "mean_states_per_eV_per_atom_in_ranges_from_the_fermi_level": {"−1.5 to 0 eV": 0.31, "−0.3 to 0 eV": 0.55, "0 to 0.3 eV": 0.65, "0 to 1.5 eV": 0.77}, "shares_at_the_fermi_level_percent": {"Ba 5d": 49, "Au 5d": 4, "the rest": 47}, "states_at_the_fermi_level_per_eV_per_atom_of_its_element": {"Ba 5d": 1.0, "Au 5d": 0.054, "Zn 3d": 0.006}}, "ground_state": {"method": "r²SCAN", "program": "our DFT code", "energy_above_hull_meV_per_atom": 0, "magnetic_order": "none"}, "notes_on_the_results": {"notes": ["Within 1.5 eV of the Fermi level the density of states, per eV and atom and averaged over about 0.1 eV, is highest (1.00) at +1.15 eV. Within 1.5 eV of the Fermi level it is lowest (0.19) at −0.80 eV.", "The rest of the states lies in shells that aren't named, such as most elements' outer s, or in no orbital, as between the atoms. At the Fermi level it is so large that the named shells are a poor description. Most metals' empty p shells aren't projected on, so their neighbours' counts and shares take in part of that weight."]}, "run_times": {"this_property": ["Our DFT code, r²SCAN single point with density of states, 2 runs (9 atoms, 256 k-points, 1,800-point k-mesh for the density of states): 56 to 59 s each on 16 vCPUs (AMD EPYC).", "Of these, the runs added for the analysis of the shells (methods run: r²SCAN) used 15 vCPU-minutes.", "Of these, the runs added for the analysis of the Fermi level (methods run: r²SCAN) used 16 vCPU-minutes.", "A calculation may also rest on runs that weren't added for it."]}}